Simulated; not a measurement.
{"formula": "CdZnGe2As4", "space_group": "I-4", "property": "infrared spectrum", "method": {"name": "r²SCAN, from the harmonic vibrations at Γ and the Born charges", "program": "dft", "known_error": "In our tests of r²SCAN on 200 measured infrared and Raman lines of 41 crystals, half of the frequencies were within 1.6% and nine in ten within 7%, soft ones worst, but no intensity was compared with a measurement."}, "notes": ["By symmetry, the optical modes are 3A, seen in Raman spectra alone; and 6B + 6E, seen in both Raman and infrared spectra.", "Only a few kinds of bond are examined in naming a mode's motion, so it may also stretch others.", "The lines are at their harmonic, transverse frequencies. Stability away from Γ wasn't calculated. Intensities are areas, averaged over directions and for a mole of the formula as it's written. A relative one has the largest as 100, and is null where symmetry forbids the line. Brackets give the direction of the field that is absorbed. Only the main shares of the kinetic energy are given."], "caution": "The crystal's structure or ground state is in some doubt; see the notes after the results.", "structure": {"cell": {"a": 5.818, "c": 11.29}, "sites": [["Cd", "2a", 0, 0, 0], ["Zn", "2c", 0, 0.5, 0.25], ["Ge", "2b", 0, 0, 0.5], ["Ge", "2d", 0, 0.5, 0.75], ["As", "8g", 0.2352, 0.2386, 0.6298]], "relaxed_in": "r²SCAN", "starting_structure": "a calculated one from the Open Quantum Materials Database"}, "values": {"infrared_active_lines": 12, "strongest_line_cm-1": 265, "its_intensity_km_per_mol": 537, "total_intensity_km_per_mol": 1197, "highest_polar_longitudinal_frequency_cm-1": 276, "lines": [{"frequency_cm-1": 58, "symmetry": "E (⊥ c)", "relative_intensity": 0, "raman_active": true, "kinetic_energy": "As 37%, Cd 35%, Zn 19%"}, {"frequency_cm-1": 78, "symmetry": "B (∥ c)", "relative_intensity": 0, "raman_active": true, "kinetic_energy": "Cd 54%, As 25%, Ge 21%"}, {"frequency_cm-1": 94, "symmetry": "B (∥ c)", "relative_intensity": 0, "raman_active": true, "kinetic_energy": "Zn 48%, As 28%, Ge 23%"}, {"frequency_cm-1": 102, "symmetry": "E (⊥ c)", "relative_intensity": 1, "raman_active": true, "kinetic_energy": "As 43%, Ge 38%"}, {"frequency_cm-1": 169, "symmetry": "E (⊥ c)", "relative_intensity": 17, "raman_active": true, "kinetic_energy": "Zn 30%, Cd 27%, Ge 25%"}, {"frequency_cm-1": 186, "symmetry": "A", "relative_intensity": null, "raman_active": true, "kinetic_energy": "As 100%"}, {"frequency_cm-1": 194, "symmetry": "A", "relative_intensity": null, "raman_active": true, "kinetic_energy": "As 100%"}, {"frequency_cm-1": 203, "symmetry": "B (∥ c)", "relative_intensity": 4, "raman_active": true, "kinetic_energy": "As 35%, Ge 32%, Cd 22%"}, {"frequency_cm-1": 207, "symmetry": "A", "relative_intensity": null, "raman_active": true, "kinetic_energy": "As 100%", "motion": "stretches Ge–As"}, {"frequency_cm-1": 213, "symmetry": "E (⊥ c)", "relative_intensity": 24, "raman_active": true, "kinetic_energy": "As 61%, Zn 26%", "motion": "stretches Zn–As"}, {"frequency_cm-1": 222, "symmetry": "B (∥ c)", "relative_intensity": 30, "raman_active": true, "kinetic_energy": "As 62%, Zn 30%", "motion": "stretches Zn–As"}, {"frequency_cm-1": 248, "symmetry": "B (∥ c)", "relative_intensity": 7, "raman_active": true, "kinetic_energy": "Ge 50%, As 50%", "motion": "stretches Ge–As"}, {"frequency_cm-1": 250, "symmetry": "E (⊥ c)", "relative_intensity": 14, "raman_active": true, "kinetic_energy": "Ge 50%, As 48%", "motion": "stretches Ge–As"}, {"frequency_cm-1": 265, "symmetry": "E (⊥ c)", "relative_intensity": 100, "raman_active": true, "kinetic_energy": "Ge 54%, As 45%", "motion": "stretches Ge–As"}, {"frequency_cm-1": 267, "symmetry": "B (∥ c)", "relative_intensity": 26, "raman_active": true, "kinetic_energy": "As 53%, Ge 46%", "motion": "stretches Ge–As"}]}, "ground_state": {"method": "r²SCAN", "program": "dft", "energy_above_hull_meV_per_atom": 10, "magnetic_order": "none"}, "notes_on_the_results": {"notes": ["The Born charges, as means over directions and each element's atoms, are 2.00 for Cd, 1.98 for Zn, 1.94 for Ge and −1.96 for As.", "The remaining notes are on the crystal's structure and ground state.", "In r²SCAN, a gap as narrow as this crystal's is often half the real one, or less."]}, "run_times": {"this_property": ["r²SCAN DFPT Γ-point phonons, permittivity and Born charges with their ground state (8 atoms, 200 k-points, further k-points of its own for the field's response): 3.1 min on 16 vCPUs (AMD EPYC)."]}}